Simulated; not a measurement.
{"formula": "CaCuSn2", "space_group": "Cmcm", "property": "Mössbauer parameters", "of": {"nucleus": "119Sn"}, "method": {"name": "r²SCAN", "program": "dft", "known_error": "In our tests its isomer shifts missed 27 measured ones by 0.12 mm/s on average, and its splittings were typically a quarter off, and too large for tin(II)."}, "notes": ["The parameters are for atoms at rest. Velocities are for the γ ray of 23.87 keV. The splitting has the sign of eQVzz, for the excited level's tabulated quadrupole moment Q of −132 mb (Stone, IAEA, INDC(NDS)-0833, 2021).", "The isomer shift is against CaSnO₃ or SnO₂, from the density at the nucleus by a straight line that is fitted to the measured shifts of 27 sites. How well it ranks similar crystals hasn't been tested.", "Spin–orbit coupling is left out, which can move the gradients at and beside Sn. In our tests it moved some heavy elements' by next to nothing, and Bi's in Bi₂Se₃ by over half."], "caution": "The crystal's structure or ground state is in some doubt; see the notes after the results.", "structure": {"cell": {"a": 4.303, "b": 11.79, "c": 7.291}, "sites": [["Ca", "4c", 0, 0.0661, 0.25], ["Cu", "4c", 0, 0.7981, 0.25], ["Sn", "8f", 0, 0.3558, 0.045]], "relaxed_in": "r²SCAN", "starting_structure": "a calculated one from the Alexandria database"}, "values": {"sites": {"Sn": {"isomer_shift_mm_per_s": 2.22, "quadrupole_splitting_mm_per_s": -1.09, "Vzz_1e21_V_per_m2": 12.2, "asymmetry": 0.67, "Vzz_axis": "at 80° to its shortest bond (to Cu)"}}}, "ground_state": {"method": "r²SCAN", "program": "dft", "energy_above_hull_meV_per_atom": 78, "magnetic_order": "none"}, "notes_on_the_results": {"notes": ["By Löwdin's projections, Sn's valence shell holds 1.53 s and 2.95 p electrons, of which the p orbital along the axis of Vzz holds 0.88 electrons, and the two across it 1.03 each on average. These counts move charge from anions to cations, so they compare only between sites with like neighbours, and to about 0.03 electron. In our tests an imbalance of under 0.2 electron followed the gradient poorly. In a few test crystals an s electron was worth about +3.6 mm/s of shift, and a p electron −0.4.", "The remaining notes are on the crystal's structure and ground state.", "Another structure of this formula, one built by analogy with a form of SrCuSn₂, in space group Cmcm too but with its atoms arranged differently, lies 59 meV per atom below the crystal."]}, "run_times": {"this_property": ["r²SCAN single point with electric field gradients, 2 runs (8 atoms): 16 s (1,120 k-points) and 26 s (2,240 k-points) on 16 vCPUs (Intel Xeon).", "r²SCAN single point (8 atoms, 540 k-points): 60 s on 4 vCPUs (Intel Xeon).", "Together these used 15 vCPU-minutes."]}}